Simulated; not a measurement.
{"formula": "LaAu6In", "space_group": "Pmm2", "property": "plasma frequency and Fermi velocity", "method": {"name": "r²SCAN", "program": "The DFT code and BoltzTraP2 26.3.1", "known_error": "In our tests on 28 metals, its plasma frequencies missed the measured ones by 13% in the median and were mostly too high, most of all in the magnets Fe and FeSn, at 1.7 and 2.6 times the measured."}, "notes": ["BoltzTraP2 interpolated the bands from 1408 irreducible k-points. The sums over the Fermi surface are at 300 K, without spin–orbit coupling. The plasma frequency is Drude's, unscreened. All electrons are taken to have one mean free path λ, which isn't calculated. Correlations that make electrons heavier are left out."], "structure": {"cell": {"a": 4.366, "b": 6.654, "c": 5.777}, "sites": [["La", "1a", 0, 0, 0], ["Au", "1b", 0, 0.5, 0.0253], ["Au", "1c", 0.5, 0, 0.5718], ["Au", "2g", 0, 0.273, 0.5354], ["Au", "2h", 0.5, 0.2846, 0.2088], ["In", "1d", 0.5, 0.5, 0.7259]], "relaxed_in": "r²SCAN", "starting_structure": "a calculated one from the Alexandria database"}, "values": {"plasma_frequency_eV": 5.04, "rms_fermi_velocity_1e5_m_per_s": 7.51, "resistivity_times_mean_free_path_1e-16_ohm_m2": 15.8, "lowest_plasma_frequency_eV": 4.31, "highest_plasma_frequency_eV": 5.87, "resistivity_times_mean_free_path_along_best_axis_1e-16_ohm_m2": 13.1, "resistivity_times_mean_free_path_along_worst_axis_1e-16_ohm_m2": 20.4}, "ground_state": {"method": "r²SCAN", "program": "dft", "energy_above_hull_meV_per_atom": 97, "magnetic_order": "none"}, "notes_on_the_results": {"notes": ["The plasma frequency is 5.87 eV along a, 4.80 along b and 4.31 along c, with a root mean square of 5.04. On their own k-mesh, these sums have 0.36 states per eV and atom at the Fermi level.", "The resistivity times λ is 13.1 × 10⁻¹⁶ Ω m² along a, 15.5 along b and 20.4 along c, with a harmonic mean of 15.8."]}, "run_times": {"this_property": ["r²SCAN single point with band energies (8 atoms, 280 k-points, bands at 84 k-points): 31 s on 4 vCPUs (AMD EPYC).", "r²SCAN single point with band energies, 7 runs (8 atoms, 280 k-points): from 18 s (bands at 216 k-points) to 29 s (bands at 320 k-points) on 16 vCPUs (AMD EPYC), summing to 2.8 min.", "BoltzTraP2, band interpolation and Boltzmann transport, 4 runs (8 atoms, 4 bands): from 8 s (216 irreducible k-points) to 18 s (1,408 irreducible k-points) on 4 vCPUs (AMD EPYC), summing to 44 s.", "Together these used 49 vCPU-minutes."]}}